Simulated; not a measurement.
{"formula": "TiTaMn2Ir2Al2", "space_group": "P-4m2", "property": "Bader charges", "method": {"name": "r²SCAN, with Bader's analysis of the density", "program": "our DFT code", "known_error": "In our tests on over 100 crystals, our DFT code's and VASP's mean charges of an element differed by 0.01 e in the median, and by about 0.3 e at most, in perchlorates, where our DFT code's match a calculation with all the electrons."}, "notes": ["Sites are numbered by element in the order of the structure's list, and are given only where an element's atoms differ by 0.05 e or more.", "A range is over the atoms of one site, which the magnetic order or its distortion makes unlike.", "A Bader charge is not an oxidation state: in a salt it's usually smaller, and in an alloy it also counts how the atoms share the space.", "Our own script averages the atoms' charges, and gives any maximum of the density on a bond between two like atoms of a non-metal or metalloid to those atoms.", "Electrons between the atoms, as in an electride, count as an atom's unless the density has a maximum there.", "The values leave out spin–orbit coupling.", "The remaining notes are on the crystal's structure and ground state.", "r²SCAN can give a metal moments that are too large, or that the real one lacks, and can choose the wrong order."], "caution": "The crystal's structure or ground state is in some doubt; see the notes after the results.", "values": {"mean_charges_e": {"Ti": 1.45, "Ta": 1.31, "Mn": -0.36, "Ir": -2.98, "Al": 1.96}, "charges_of_unlike_sites_e": {"Mn": {"from": -0.47, "to": -0.25}, "Ir": {"from": -3.02, "to": -2.93}, "Al1": 1.98, "Al2": {"from": 1.92, "to": 1.98}}, "mean_basin_volumes_Å3": {"Ti": 8.9, "Ta": 12.6, "Mn": 13.6, "Ir": 25.3, "Al": 5.5}}, "structure": {"cell": {"a": 4.285, "c": 6.013}, "sites": [["Ti", "1a", 0, 0, 0], ["Ta", "1c", 0.5, 0.5, 0.5], ["Mn", "2g", 0, 0.5, 0.2481], ["Ir", "2g", 0, 0.5, 0.7537], ["Al", "1b", 0.5, 0.5, 0], ["Al", "1d", 0, 0, 0.5]], "relaxed_in": "r²SCAN", "starting_structure": "a calculated one from the Open Quantum Materials Database"}, "ground_state": {"method": "r²SCAN", "program": "our DFT code", "energy_above_hull_meV_per_atom": 21, "magnetic_order": "ferromagnetic"}, "notes_on_the_results": {"notes": ["The remaining notes are on the crystal's structure and ground state.", "In its magnetic order, a distortion shifts atoms by up to 0.05 Å, which is averaged out in the structure that is given."]}, "run_times": {"this_property": ["Our DFT code, r²SCAN single point with Bader charges (32 atoms, 192 k-points, spin-polarised): 5.0 min on 16 vCPUs (AMD EPYC)."]}}